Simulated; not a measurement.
{"formula": "Zr3Ti2Al3", "space_group": "P6_3/mcm", "property": "altermagnetism and spin splitting", "method": {"name": "r²SCAN", "program": "dft", "known_error": "Its classing of a given order agreed with a second analysis for all 137 antiferromagnets in our tests, so it is as sure as the calculated order and structure."}, "notes": ["The remaining notes are on the crystal's structure and ground state.", "r²SCAN can give a metal moments that are too large, or that the real one lacks, and can choose the wrong order."], "values": {"is_altermagnet": false, "largest_spin_moment_within_a_sphere_μB": 0.59}, "structure": {"cell": {"a": 8.091, "c": 5.424}, "sites": [["Zr", "6g", 0.2395, 0, 0.25], ["Ti", "4d", "1/3", "2/3", 0], ["Al", "6g", 0.595, 0, 0.25]], "relaxed_in": "r²SCAN", "starting_structure": "a calculated one, made by putting other elements into a structure from the Materials Project or the Crystallography Open Database and relaxing it with the learned potential PET-OMat"}, "ground_state": {"method": "r²SCAN", "program": "dft", "energy_above_hull_meV_per_atom": 30, "magnetic_order": "antiferromagnetic"}, "notes_on_the_results": {"notes": ["In the calculated order, spins are parallel out to 2.71 Å, and opposed in 2/3 of the Ti–Ti pairs at 4.67 Å and in 2/3 at 5.40 Å. The real crystal's pattern can be another.", "It isn't an altermagnet, since a translation takes one spin's atoms to the other's, which makes the two spins' bands the same at every k-point. None of the orders that were searched is one."]}}